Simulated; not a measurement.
{"formula": "CaRu2GeAs", "space_group": "I4mm", "property": "Bader charges", "method": {"name": "r²SCAN, with Bader's analysis of the density", "program": "our DFT code", "known_error": "In our tests on over 100 crystals, our DFT code's and VASP's mean charges of an element differed by 0.01 e in the median, and by about 0.3 e at most, in perchlorates, where our DFT code's match a calculation with all the electrons."}, "notes": ["A Bader charge is not an oxidation state: in a salt it's usually smaller, and in an alloy it also counts how the atoms share the space.", "Our own script averages the atoms' charges, and gives any maximum of the density on a bond between two like atoms of a non-metal or metalloid to those atoms.", "Electrons between the atoms, as in an electride, count as an atom's unless the density has a maximum there."], "values": {"mean_charges_e": {"Ca": 1.43, "Ru": -0.45, "Ge": -0.08, "As": -0.45}, "mean_basin_volumes_Å3": {"Ca": 13.5, "Ru": 19.4, "Ge": 17.9, "As": 19.7}}, "structure": {"cell": {"a": 4.22, "c": 10.097}, "sites": [["Ca", "2a", 0, 0, 0], ["Ru", "4b", 0, 0.5, 0.2489], ["Ge", "2a", 0, 0, 0.3672], ["As", "2a", 0, 0, 0.6337]], "relaxed_in": "r²SCAN", "starting_structure": "a calculated one from the Open Quantum Materials Database"}, "ground_state": {"method": "r²SCAN", "program": "our DFT code", "energy_above_hull_meV_per_atom": 0, "magnetic_order": "none"}, "run_times": {"this_property": ["Our DFT code, r²SCAN single point with Bader charges (5 atoms, 972 k-points): 18 s on 4 vCPUs (AMD EPYC)."]}}